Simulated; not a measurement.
{"series": "Ions by the loss of X from HfCl2X, in the gas", "what_changes": "the ligand X", "about": "These values are gathered from the members' own records, and the series may have further members that aren't given here. A pair of members is compared in the methods that have both. The methods disagree on it if two put it in opposite orders, each by more than any stated margin, and it's otherwise too close to tell if one is within that margin. Signs are counted likewise. A percentage is null where the mean size is within the margin. Agreement between methods doesn't show that they're right.", "quantities": [{"quantity": "the threshold at 0 K of dissociative attachment, with the electron on what is lost, in eV", "methods_and_checks": ["A threshold is the least energy that an electron has to bring for the parts at rest, with no barrier or resonance calculated, and a negative one means that the step gives out energy. Single points in PySCF, in a triple-zeta basis with diffuse functions (quadruple zeta for CCSD(T)), on ωB97X-D3(BJ) structures, with a shared spin–orbit shift and, unless the value is vertical, zero-point energy. A member may never have been made. Each ion has the lowest form that any start reached. Other isomers weren't searched for, and may lie lower. Thresholds of attachment aren't checked against measurements."], "members": [{"member": "e⁻ + HfCpCl2 → HfCl2 + Cp⁻ (X = Cp)", "note": "In the reference determinant of CCSD(T), HfCl2 is a mixture of spins (⟨S²⟩ is 0.51, against 0.00 for a pure singlet), which makes CCSD(T) and B2GP-PLYP-D3(BJ) less sure.", "ωB97M-V": 2.76, "PBE0-D3(BJ)": 2.95, "r²SCAN-D4": 3.0, "B2GP-PLYP-D3(BJ)": 2.96, "CCSD(T)": 2.82}, {"member": "e⁻ + HfHCl2 → HfCl2 + H⁻ (X = H)", "note": "In the reference determinant of CCSD(T), HfCl2 is a mixture of spins (⟨S²⟩ is 0.51, against 0.00 for a pure singlet), which makes CCSD(T) and B2GP-PLYP-D3(BJ) less sure.", "ωB97M-V": 2.16, "PBE0-D3(BJ)": 2.43, "r²SCAN-D4": 2.47, "B2GP-PLYP-D3(BJ)": 2.47, "CCSD(T)": 2.24}, {"member": "e⁻ + HfMeCl2 → HfCl2 + CH3⁻ (X = Me)", "note": "In the reference determinant of CCSD(T), HfCl2 is a mixture of spins (⟨S²⟩ is 0.51, against 0.00 for a pure singlet), which makes CCSD(T) and B2GP-PLYP-D3(BJ) less sure.", "ωB97M-V": 2.98, "PBE0-D3(BJ)": 3.26, "r²SCAN-D4": 3.32, "B2GP-PLYP-D3(BJ)": 3.16, "CCSD(T)": 2.98}, {"member": "e⁻ + HfEtCl2 → HfCl2 + C2H5⁻ (X = Et)", "note": "In the reference determinant of CCSD(T), HfCl2 is a mixture of spins (⟨S²⟩ is 0.51, against 0.00 for a pure singlet), which makes CCSD(T) and B2GP-PLYP-D3(BJ) less sure.", "ωB97M-V": 3.03, "PBE0-D3(BJ)": 3.33, "r²SCAN-D4": 3.38, "B2GP-PLYP-D3(BJ)": 3.25, "CCSD(T)": 3.05}, {"member": "e⁻ + HfFCl2 → HfCl2 + F⁻ (X = F)", "note": "In the reference determinant of CCSD(T), HfCl2 is a mixture of spins (⟨S²⟩ is 0.51, against 0.00 for a pure singlet), which makes CCSD(T) and B2GP-PLYP-D3(BJ) less sure.", "ωB97M-V": 3.31, "PBE0-D3(BJ)": 3.54, "r²SCAN-D4": 3.73, "B2GP-PLYP-D3(BJ)": 3.45, "CCSD(T)": 3.39}, {"member": "e⁻ + HfCl3 → HfCl2 + Cl⁻ (X = Cl)", "note": "In the reference determinant of CCSD(T), HfCl2 is a mixture of spins (⟨S²⟩ is 0.51, against 0.00 for a pure singlet), which makes CCSD(T) and B2GP-PLYP-D3(BJ) less sure.", "ωB97M-V": 1.46, "PBE0-D3(BJ)": 1.72, "r²SCAN-D4": 1.85, "B2GP-PLYP-D3(BJ)": 1.7, "CCSD(T)": 1.57}, {"member": "e⁻ + HfCl2Br → HfCl2 + Br⁻ (X = Br)", "note": "In the reference determinant of CCSD(T), HfCl2 is a mixture of spins (⟨S²⟩ is 0.51, against 0.00 for a pure singlet), which makes CCSD(T) and B2GP-PLYP-D3(BJ) less sure.", "ωB97M-V": 1.04, "PBE0-D3(BJ)": 1.31, "r²SCAN-D4": 1.42, "B2GP-PLYP-D3(BJ)": 1.33, "CCSD(T)": 1.15}, {"member": "e⁻ + HfCl2I → HfCl2 + I⁻ (X = I)", "note": "In the reference determinant of CCSD(T), HfCl2 is a mixture of spins (⟨S²⟩ is 0.51, against 0.00 for a pure singlet), which makes CCSD(T) and B2GP-PLYP-D3(BJ) less sure.", "ωB97M-V": 0.5, "PBE0-D3(BJ)": 0.79, "r²SCAN-D4": 0.88, "B2GP-PLYP-D3(BJ)": 0.87, "CCSD(T)": 0.62}, {"member": "e⁻ + HfCl2(NH2) → HfCl2 + NH2⁻ (X = NH2, amido)", "note": "In the reference determinant of CCSD(T), HfCl2 is a mixture of spins (⟨S²⟩ is 0.51, against 0.00 for a pure singlet), which makes CCSD(T) and B2GP-PLYP-D3(BJ) less sure.", "ωB97M-V": 3.75, "PBE0-D3(BJ)": 4.03, "r²SCAN-D4": 4.11, "B2GP-PLYP-D3(BJ)": 3.92, "CCSD(T)": 3.76}, {"member": "e⁻ + HfCl2(NMe2) → HfCl2 + NMe2⁻ (X = NMe2, dimethylamido)", "note": "In the reference determinant of CCSD(T), HfCl2 is a mixture of spins (⟨S²⟩ is 0.51, against 0.00 for a pure singlet), which makes CCSD(T) and B2GP-PLYP-D3(BJ) less sure.", "ωB97M-V": 3.47, "PBE0-D3(BJ)": 3.7, "r²SCAN-D4": 3.75, "B2GP-PLYP-D3(BJ)": 3.75, "CCSD(T)": 3.59}, {"member": "e⁻ + HfCl2(NEtMe) → HfCl2 + NEtMe⁻ (X = NEtMe, ethylmethylamido)", "note": "In the reference determinant of CCSD(T), HfCl2 is a mixture of spins (⟨S²⟩ is 0.51, against 0.00 for a pure singlet), which makes CCSD(T) and B2GP-PLYP-D3(BJ) less sure.", "ωB97M-V": 3.34, "PBE0-D3(BJ)": 3.58, "r²SCAN-D4": 3.62, "B2GP-PLYP-D3(BJ)": 3.62, "CCSD(T)": 3.46}, {"member": "e⁻ + HfCl2(NEt2) → HfCl2 + NEt2⁻ (X = NEt2, diethylamido)", "note": "In the reference determinant of B2GP-PLYP-D3(BJ), HfCl2 is a mixture of spins (⟨S²⟩ is 0.64, against 0.00 for a pure singlet), which makes B2GP-PLYP-D3(BJ) less sure.", "ωB97M-V": 3.26, "PBE0-D3(BJ)": 3.5, "r²SCAN-D4": 3.52, "B2GP-PLYP-D3(BJ)": 3.54}, {"member": "e⁻ + HfCl2(OH) → HfCl2 + OH⁻ (X = OH, hydroxo)", "note": "In the reference determinant of CCSD(T), HfCl2 is a mixture of spins (⟨S²⟩ is 0.51, against 0.00 for a pure singlet), which makes CCSD(T) and B2GP-PLYP-D3(BJ) less sure.", "ωB97M-V": 3.84, "PBE0-D3(BJ)": 4.07, "r²SCAN-D4": 4.2, "B2GP-PLYP-D3(BJ)": 3.99, "CCSD(T)": 3.87}, {"member": "e⁻ + HfCl2(OMe) → HfCl2 + OCH3⁻ (X = OMe, methoxo)", "note": "In the reference determinant of CCSD(T), HfCl2 is a mixture of spins (⟨S²⟩ is 0.51, against 0.00 for a pure singlet), which makes CCSD(T) and B2GP-PLYP-D3(BJ) less sure.", "ωB97M-V": 3.62, "PBE0-D3(BJ)": 3.81, "r²SCAN-D4": 3.92, "B2GP-PLYP-D3(BJ)": 3.87, "CCSD(T)": 3.73}, {"member": "e⁻ + HfCl2(OEt) → HfCl2 + OEt⁻ (X = OEt, ethoxo)", "note": "In the reference determinant of CCSD(T), HfCl2 is a mixture of spins (⟨S²⟩ is 0.51, against 0.00 for a pure singlet), which makes CCSD(T) and B2GP-PLYP-D3(BJ) less sure.", "ωB97M-V": 3.53, "PBE0-D3(BJ)": 3.72, "r²SCAN-D4": 3.81, "B2GP-PLYP-D3(BJ)": 3.77, "CCSD(T)": 3.63}, {"member": "e⁻ + HfCl2(OiPr) → HfCl2 + OiPr⁻ (X = OiPr, isopropoxo)", "note": "In the reference determinant of CCSD(T), HfCl2 is a mixture of spins (⟨S²⟩ is 0.51, against 0.00 for a pure singlet), which makes CCSD(T) and B2GP-PLYP-D3(BJ) less sure.", "ωB97M-V": 3.46, "PBE0-D3(BJ)": 3.66, "r²SCAN-D4": 3.74, "B2GP-PLYP-D3(BJ)": 3.71, "CCSD(T)": 3.56}, {"member": "e⁻ + HfCl2(OtBu) → HfCl2 + OtBu⁻ (X = OtBu, tert-butoxo)", "note": "In the reference determinant of B2GP-PLYP-D3(BJ), HfCl2 is a mixture of spins (⟨S²⟩ is 0.64, against 0.00 for a pure singlet), which makes B2GP-PLYP-D3(BJ) less sure.", "ωB97M-V": 3.47, "PBE0-D3(BJ)": 3.68, "r²SCAN-D4": 3.76, "B2GP-PLYP-D3(BJ)": 3.73}], "agreement": {"margin": 0.05, "all methods": {"on_each_member's_sign": {"agree": 17, "disagree": 0}, "on_each_pair's_order": {"agree": 123, "disagree": 2, "too_close_to_tell": 11}}, "PBE0-D3(BJ) against ωB97M-V": {"on_each_member's_sign": {"agree": 17, "disagree": 0}, "on_each_pair's_order": {"agree": 127, "disagree": 0, "too_close_to_tell": 9}, "mean_difference": 0.241, "mean_absolute_difference_as_percent_of_the_mean_size": 8.4, "mean_absolute_difference_in_changes_between_members_as_percent_of_their_mean_size": 4.2}, "r²SCAN-D4 against ωB97M-V": {"on_each_member's_sign": {"agree": 17, "disagree": 0}, "on_each_pair's_order": {"agree": 126, "disagree": 0, "too_close_to_tell": 10}, "mean_difference": 0.324, "mean_absolute_difference_as_percent_of_the_mean_size": 11.2, "mean_absolute_difference_in_changes_between_members_as_percent_of_their_mean_size": 5.9}, "B2GP-PLYP-D3(BJ) against ωB97M-V": {"on_each_member's_sign": {"agree": 17, "disagree": 0}, "on_each_pair's_order": {"agree": 127, "disagree": 0, "too_close_to_tell": 9}, "mean_difference": 0.242, "mean_absolute_difference_as_percent_of_the_mean_size": 8.4, "mean_absolute_difference_in_changes_between_members_as_percent_of_their_mean_size": 6.7}, "CCSD(T) against ωB97M-V": {"on_each_member's_sign": {"agree": 15, "disagree": 0}, "on_each_pair's_order": {"agree": 100, "disagree": 0, "too_close_to_tell": 5}, "mean_difference": 0.078, "mean_absolute_difference_as_percent_of_the_mean_size": 2.8, "mean_absolute_difference_in_changes_between_members_as_percent_of_their_mean_size": 4.3}}}, {"quantity": "the threshold at 0 K of dissociative ionisation, in eV", "methods_and_checks": ["A threshold is the least energy that an electron has to bring for the parts at rest, with no barrier or resonance calculated, and a negative one means that the step gives out energy. Single points in PySCF, in a triple-zeta basis with diffuse functions (quadruple zeta for CCSD(T)), on ωB97X-D3(BJ) structures, with a shared spin–orbit shift and, unless the value is vertical, zero-point energy. A member may never have been made. Each ion has the lowest form that any start reached. Other isomers weren't searched for, and may lie lower. The check that follows covers only the members that are marked as within it. On 16 measured thresholds of dissociative ionisation (of halomethanes, three hydrides and three carbonyls), ωB97M-V is off by a mean of 0.25 eV (2.1%), which passes the limit of 3% that was set beforehand, as do its trends."], "members": [{"member": "e⁻ + HfCpCl2 → HfCl2⁺ + Cp + 2 e⁻ (X = Cp)", "ωB97M-V": 12.21, "PBE0-D3(BJ)": 12.09, "r²SCAN-D4": 12.03, "B2GP-PLYP-D3(BJ)": 12.27, "CCSD(T)": 12.25}, {"member": "e⁻ + HfHCl2 → HfCl2⁺ + H + 2 e⁻ (X = H)", "ωB97M-V": 10.58, "PBE0-D3(BJ)": 10.42, "r²SCAN-D4": 10.5, "B2GP-PLYP-D3(BJ)": 10.44, "CCSD(T)": 10.58}, {"member": "e⁻ + HfMeCl2 → HfCl2⁺ + CH3 + 2 e⁻ (X = Me)", "ωB97M-V": 10.7, "PBE0-D3(BJ)": 10.59, "r²SCAN-D4": 10.53, "B2GP-PLYP-D3(BJ)": 10.58, "CCSD(T)": 10.65}, {"member": "e⁻ + HfEtCl2 → HfCl2⁺ + C2H5 + 2 e⁻ (X = Et)", "ωB97M-V": 10.45, "PBE0-D3(BJ)": 10.34, "r²SCAN-D4": 10.28, "B2GP-PLYP-D3(BJ)": 10.37, "CCSD(T)": 10.44}, {"member": "e⁻ + HfFCl2 → HfCl2⁺ + F + 2 e⁻ (X = F)", "ωB97M-V": 14.31, "PBE0-D3(BJ)": 14.16, "r²SCAN-D4": 14.36, "B2GP-PLYP-D3(BJ)": 14.27, "CCSD(T)": 14.35}, {"member": "e⁻ + HfCl3 → HfCl2⁺ + Cl + 2 e⁻ (X = Cl)", "ωB97M-V": 12.71, "PBE0-D3(BJ)": 12.64, "r²SCAN-D4": 12.76, "B2GP-PLYP-D3(BJ)": 12.68, "CCSD(T)": 12.71}, {"member": "e⁻ + HfCl2Br → HfCl2⁺ + Br + 2 e⁻ (X = Br)", "ωB97M-V": 11.94, "PBE0-D3(BJ)": 11.97, "r²SCAN-D4": 12.1, "B2GP-PLYP-D3(BJ)": 12.03, "CCSD(T)": 12.02}, {"member": "e⁻ + HfCl2I → HfCl2⁺ + I + 2 e⁻ (X = I)", "ωB97M-V": 11.09, "PBE0-D3(BJ)": 11.16, "r²SCAN-D4": 11.23, "B2GP-PLYP-D3(BJ)": 11.25, "CCSD(T)": 11.17}, {"member": "e⁻ + HfCl2(NH2) → HfCl2⁺ + NH2 + 2 e⁻ (X = NH2, amido)", "ωB97M-V": 12.08, "PBE0-D3(BJ)": 11.97, "r²SCAN-D4": 11.99, "B2GP-PLYP-D3(BJ)": 12.03, "CCSD(T)": 12.09}, {"member": "e⁻ + HfCl2(NMe2) → HfCl2⁺ + NMe2 + 2 e⁻ (X = NMe2, dimethylamido)", "ωB97M-V": 11.6, "PBE0-D3(BJ)": 11.51, "r²SCAN-D4": 11.5, "B2GP-PLYP-D3(BJ)": 11.68, "CCSD(T)": 11.72}, {"member": "e⁻ + HfCl2(NEtMe) → HfCl2⁺ + NEtMe + 2 e⁻ (X = NEtMe, ethylmethylamido)", "ωB97M-V": 11.58, "PBE0-D3(BJ)": 11.48, "r²SCAN-D4": 11.47, "B2GP-PLYP-D3(BJ)": 11.65, "CCSD(T)": 11.7}, {"member": "e⁻ + HfCl2(NEt2) → HfCl2⁺ + NEt2 + 2 e⁻ (X = NEt2, diethylamido)", "ωB97M-V": 11.58, "PBE0-D3(BJ)": 11.48, "r²SCAN-D4": 11.47, "B2GP-PLYP-D3(BJ)": 11.67}, {"member": "e⁻ + HfCl2(OH) → HfCl2⁺ + OH + 2 e⁻ (X = OH, hydroxo)", "ωB97M-V": 13.21, "PBE0-D3(BJ)": 13.05, "r²SCAN-D4": 13.16, "B2GP-PLYP-D3(BJ)": 13.19, "CCSD(T)": 13.27}, {"member": "e⁻ + HfCl2(OMe) → HfCl2⁺ + OCH3 + 2 e⁻ (X = OMe, methoxo)", "ωB97M-V": 12.74, "PBE0-D3(BJ)": 12.58, "r²SCAN-D4": 12.66, "B2GP-PLYP-D3(BJ)": 12.83, "CCSD(T)": 12.89}, {"member": "e⁻ + HfCl2(OEt) → HfCl2⁺ + OEt + 2 e⁻ (X = OEt, ethoxo)", "note": "OEt keeps 1 imaginary mode, of up to 64i cm⁻¹, which pushing the atoms that way didn't remove.", "ωB97M-V": 12.74, "PBE0-D3(BJ)": 12.58, "r²SCAN-D4": 12.65, "B2GP-PLYP-D3(BJ)": 12.84, "CCSD(T)": 12.9}, {"member": "e⁻ + HfCl2(OiPr) → HfCl2⁺ + OiPr + 2 e⁻ (X = OiPr, isopropoxo)", "ωB97M-V": 12.85, "PBE0-D3(BJ)": 12.69, "r²SCAN-D4": 12.76, "B2GP-PLYP-D3(BJ)": 12.95, "CCSD(T)": 13.01}, {"member": "e⁻ + HfCl2(OtBu) → HfCl2⁺ + OtBu + 2 e⁻ (X = OtBu, tert-butoxo)", "ωB97M-V": 12.91, "PBE0-D3(BJ)": 12.75, "r²SCAN-D4": 12.82, "B2GP-PLYP-D3(BJ)": 13.02}], "agreement": {"margin": 0.05, "all methods": {"on_each_member's_sign": {"agree": 17, "disagree": 0}, "on_each_pair's_order": {"agree": 125, "disagree": 4, "too_close_to_tell": 7}}, "PBE0-D3(BJ) against ωB97M-V": {"on_each_member's_sign": {"agree": 17, "disagree": 0}, "on_each_pair's_order": {"agree": 128, "disagree": 0, "too_close_to_tell": 8}, "mean_difference": -0.107, "mean_absolute_difference_as_percent_of_the_mean_size": 1.0, "mean_absolute_difference_in_changes_between_members_as_percent_of_their_mean_size": 5.6}, "r²SCAN-D4 against ωB97M-V": {"on_each_member's_sign": {"agree": 17, "disagree": 0}, "on_each_pair's_order": {"agree": 125, "disagree": 2, "too_close_to_tell": 9}, "mean_difference": -0.0594, "mean_absolute_difference_as_percent_of_the_mean_size": 0.9, "mean_absolute_difference_in_changes_between_members_as_percent_of_their_mean_size": 8.9}, "B2GP-PLYP-D3(BJ) against ωB97M-V": {"on_each_member's_sign": {"agree": 17, "disagree": 0}, "on_each_pair's_order": {"agree": 129, "disagree": 0, "too_close_to_tell": 7}, "mean_difference": 0.0276, "mean_absolute_difference_as_percent_of_the_mean_size": 0.7, "mean_absolute_difference_in_changes_between_members_as_percent_of_their_mean_size": 8.5}, "CCSD(T) against ωB97M-V": {"on_each_member's_sign": {"agree": 15, "disagree": 0}, "on_each_pair's_order": {"agree": 101, "disagree": 0, "too_close_to_tell": 4}, "mean_difference": 0.064, "mean_absolute_difference_as_percent_of_the_mean_size": 0.6, "mean_absolute_difference_in_changes_between_members_as_percent_of_their_mean_size": 6.3}}}, {"quantity": "the threshold at 0 K of dissociative attachment, with the electron on what remains, in eV", "methods_and_checks": ["A threshold is the least energy that an electron has to bring for the parts at rest, with no barrier or resonance calculated, and a negative one means that the step gives out energy. Single points in PySCF, in a triple-zeta basis with diffuse functions (quadruple zeta for CCSD(T)), on ωB97X-D3(BJ) structures, with a shared spin–orbit shift and, unless the value is vertical, zero-point energy. A member may never have been made. Each ion has the lowest form that any start reached. Other isomers weren't searched for, and may lie lower. Thresholds of attachment aren't checked against measurements."], "members": [{"member": "e⁻ + HfCpCl2 → HfCl2⁻ + Cp (X = Cp)", "ωB97M-V": 3.29, "PBE0-D3(BJ)": 3.41, "r²SCAN-D4": 3.45, "B2GP-PLYP-D3(BJ)": 3.45, "CCSD(T)": 3.29}, {"member": "e⁻ + HfHCl2 → HfCl2⁻ + H (X = H)", "ωB97M-V": 1.67, "PBE0-D3(BJ)": 1.73, "r²SCAN-D4": 1.91, "B2GP-PLYP-D3(BJ)": 1.62, "CCSD(T)": 1.62}, {"member": "e⁻ + HfMeCl2 → HfCl2⁻ + CH3 (X = Me)", "ωB97M-V": 1.78, "PBE0-D3(BJ)": 1.91, "r²SCAN-D4": 1.95, "B2GP-PLYP-D3(BJ)": 1.76, "CCSD(T)": 1.69}, {"member": "e⁻ + HfEtCl2 → HfCl2⁻ + C2H5 (X = Et)", "ωB97M-V": 1.53, "PBE0-D3(BJ)": 1.66, "r²SCAN-D4": 1.7, "B2GP-PLYP-D3(BJ)": 1.56, "CCSD(T)": 1.48}, {"member": "e⁻ + HfFCl2 → HfCl2⁻ + F (X = F)", "ωB97M-V": 5.39, "PBE0-D3(BJ)": 5.48, "r²SCAN-D4": 5.78, "B2GP-PLYP-D3(BJ)": 5.45, "CCSD(T)": 5.39}, {"member": "e⁻ + HfCl3 → HfCl2⁻ + Cl (X = Cl)", "ωB97M-V": 3.79, "PBE0-D3(BJ)": 3.96, "r²SCAN-D4": 4.18, "B2GP-PLYP-D3(BJ)": 3.86, "CCSD(T)": 3.75}, {"member": "e⁻ + HfCl2Br → HfCl2⁻ + Br (X = Br)", "ωB97M-V": 3.02, "PBE0-D3(BJ)": 3.29, "r²SCAN-D4": 3.51, "B2GP-PLYP-D3(BJ)": 3.21, "CCSD(T)": 3.06}, {"member": "e⁻ + HfCl2I → HfCl2⁻ + I (X = I)", "note": "The spin–orbit shift, which is only rough for a transition metal's ions, is 0.37 eV for this value.", "ωB97M-V": 2.17, "PBE0-D3(BJ)": 2.48, "r²SCAN-D4": 2.65, "B2GP-PLYP-D3(BJ)": 2.44, "CCSD(T)": 2.21}, {"member": "e⁻ + HfCl2(NH2) → HfCl2⁻ + NH2 (X = NH2, amido)", "ωB97M-V": 3.17, "PBE0-D3(BJ)": 3.29, "r²SCAN-D4": 3.41, "B2GP-PLYP-D3(BJ)": 3.22, "CCSD(T)": 3.13}, {"member": "e⁻ + HfCl2(NMe2) → HfCl2⁻ + NMe2 (X = NMe2, dimethylamido)", "ωB97M-V": 2.68, "PBE0-D3(BJ)": 2.82, "r²SCAN-D4": 2.92, "B2GP-PLYP-D3(BJ)": 2.86, "CCSD(T)": 2.76}, {"member": "e⁻ + HfCl2(NEtMe) → HfCl2⁻ + NEtMe (X = NEtMe, ethylmethylamido)", "ωB97M-V": 2.66, "PBE0-D3(BJ)": 2.79, "r²SCAN-D4": 2.89, "B2GP-PLYP-D3(BJ)": 2.84, "CCSD(T)": 2.74}, {"member": "e⁻ + HfCl2(NEt2) → HfCl2⁻ + NEt2 (X = NEt2, diethylamido)", "ωB97M-V": 2.67, "PBE0-D3(BJ)": 2.8, "r²SCAN-D4": 2.88, "B2GP-PLYP-D3(BJ)": 2.86}, {"member": "e⁻ + HfCl2(OH) → HfCl2⁻ + OH (X = OH, hydroxo)", "ωB97M-V": 4.29, "PBE0-D3(BJ)": 4.37, "r²SCAN-D4": 4.58, "B2GP-PLYP-D3(BJ)": 4.38, "CCSD(T)": 4.31}, {"member": "e⁻ + HfCl2(OMe) → HfCl2⁻ + OCH3 (X = OMe, methoxo)", "ωB97M-V": 3.83, "PBE0-D3(BJ)": 3.9, "r²SCAN-D4": 4.07, "B2GP-PLYP-D3(BJ)": 4.02, "CCSD(T)": 3.93}, {"member": "e⁻ + HfCl2(OEt) → HfCl2⁻ + OEt (X = OEt, ethoxo)", "note": "OEt keeps 1 imaginary mode, of up to 64i cm⁻¹, which pushing the atoms that way didn't remove.", "ωB97M-V": 3.82, "PBE0-D3(BJ)": 3.9, "r²SCAN-D4": 4.07, "B2GP-PLYP-D3(BJ)": 4.03, "CCSD(T)": 3.94}, {"member": "e⁻ + HfCl2(OiPr) → HfCl2⁻ + OiPr (X = OiPr, isopropoxo)", "ωB97M-V": 3.93, "PBE0-D3(BJ)": 4.01, "r²SCAN-D4": 4.18, "B2GP-PLYP-D3(BJ)": 4.13, "CCSD(T)": 4.04}, {"member": "e⁻ + HfCl2(OtBu) → HfCl2⁻ + OtBu (X = OtBu, tert-butoxo)", "ωB97M-V": 3.99, "PBE0-D3(BJ)": 4.07, "r²SCAN-D4": 4.23, "B2GP-PLYP-D3(BJ)": 4.21}], "agreement": {"margin": 0.05, "all methods": {"on_each_member's_sign": {"agree": 17, "disagree": 0}, "on_each_pair's_order": {"agree": 123, "disagree": 4, "too_close_to_tell": 9}}, "PBE0-D3(BJ) against ωB97M-V": {"on_each_member's_sign": {"agree": 17, "disagree": 0}, "on_each_pair's_order": {"agree": 128, "disagree": 0, "too_close_to_tell": 8}, "mean_difference": 0.129, "mean_absolute_difference_as_percent_of_the_mean_size": 4.1, "mean_absolute_difference_in_changes_between_members_as_percent_of_their_mean_size": 5.7}, "r²SCAN-D4 against ωB97M-V": {"on_each_member's_sign": {"agree": 17, "disagree": 0}, "on_each_pair's_order": {"agree": 123, "disagree": 2, "too_close_to_tell": 11}, "mean_difference": 0.275, "mean_absolute_difference_as_percent_of_the_mean_size": 8.7, "mean_absolute_difference_in_changes_between_members_as_percent_of_their_mean_size": 8.9}, "B2GP-PLYP-D3(BJ) against ωB97M-V": {"on_each_member's_sign": {"agree": 17, "disagree": 0}, "on_each_pair's_order": {"agree": 129, "disagree": 0, "too_close_to_tell": 7}, "mean_difference": 0.131, "mean_absolute_difference_as_percent_of_the_mean_size": 4.4, "mean_absolute_difference_in_changes_between_members_as_percent_of_their_mean_size": 8.8}, "CCSD(T) against ωB97M-V": {"on_each_member's_sign": {"agree": 15, "disagree": 0}, "on_each_pair's_order": {"agree": 101, "disagree": 0, "too_close_to_tell": 4}, "mean_difference": 0.0213, "mean_absolute_difference_as_percent_of_the_mean_size": 1.8, "mean_absolute_difference_in_changes_between_members_as_percent_of_their_mean_size": 6.3}}}]}